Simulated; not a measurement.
{"formula": "Ca2Pt3AgSi4", "space_group": "P-4m2", "property": "plasma frequency and Fermi velocity", "method": {"name": "r²SCAN", "program": "The DFT code and BoltzTraP2 26.3.1", "known_error": "In our tests on 28 metals, its plasma frequencies missed the measured ones by 13% in the median and were mostly too high, most of all in the magnets Fe and FeSn, at 1.7 and 2.6 times the measured."}, "notes": ["BoltzTraP2 interpolated the bands from 288 irreducible k-points. The sums over the Fermi surface are at 300 K, without spin–orbit coupling. The plasma frequency is Drude's, unscreened. All electrons are taken to have one mean free path λ, which isn't calculated. Correlations that make electrons heavier are left out."], "values": {"plasma_frequency_eV": 4.77, "rms_fermi_velocity_1e5_m_per_s": 6.32, "resistivity_times_mean_free_path_1e-16_ohm_m2": 14.2, "lowest_plasma_frequency_eV": 2.79, "highest_plasma_frequency_eV": 5.49, "resistivity_times_mean_free_path_along_best_axis_1e-16_ohm_m2": 10.7, "resistivity_times_mean_free_path_along_worst_axis_1e-16_ohm_m2": 41.1}, "structure": {"cell": {"a": 4.222, "c": 9.956}, "sites": [["Ca", "2g", 0, 0.5, 0.2549], ["Pt", "1a", 0, 0, 0], ["Pt", "2g", 0, 0.5, 0.6222], ["Ag", "1b", 0.5, 0.5, 0], ["Si", "1c", 0.5, 0.5, 0.5], ["Si", "1d", 0, 0, 0.5], ["Si", "2g", 0, 0.5, 0.8623]], "relaxed_in": "r²SCAN", "starting_structure": "a calculated one from the Alexandria database"}, "ground_state": {"method": "r²SCAN", "program": "dft", "energy_above_hull_meV_per_atom": 25, "magnetic_order": "none"}, "notes_on_the_results": {"notes": ["The plasma frequency is 5.49 eV in the ab plane and 2.79 along c, with a root mean square of 4.77. On their own k-mesh, these sums have 0.39 states per eV and atom at the Fermi level.", "The resistivity times λ is 10.7 × 10⁻¹⁶ Ω m² in the ab plane and 41.1 along c, with a harmonic mean of 14.2."]}, "run_times": {"this_property": ["r²SCAN single point with band energies (10 atoms, 256 k-points, bands at 50 k-points): 26 s on 4 vCPUs (AMD EPYC).", "r²SCAN single point with band energies, 4 runs (10 atoms, 256 k-points): from 14 s (bands at 126 k-points) to 19 s (bands at 320 k-points) on 16 vCPUs (AMD EPYC), summing to 65 s.", "BoltzTraP2, band interpolation and Boltzmann transport, 3 runs (10 atoms, 7 bands): from 5 s (50 irreducible k-points) to 7 s (288 irreducible k-points) on 4 vCPUs (AMD EPYC), summing to 18 s.", "Together these used 20 vCPU-minutes."]}}